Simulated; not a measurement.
{"formula": "Tc2P3", "space_group": "C2/m", "property": "surface energy and work function", "of": {"face": "(1 0 0)", "termination": "P, with P at 0.09 Å and P at 0.21 Å beneath it as cut"}, "method": {"name": "r²SCAN on a slab", "program": "dft", "known_error": "In our r²SCAN tests, work functions were 0.2 eV too low on average and up to 0.7 (37 faces of 16 crystals), and five elements' mean surface energies within 21% of measurement; compounds' are untested."}, "notes": ["The surface stress is rough: in our test on one face of a metal, it went from 0.8 to 1.9 N/m with the mesh and the thickness.", "The cut breaks 7.1 P–P (2.23 to 2.40 Å) and 7.1 Tc–P (2.29 Å) bonds per nm², for the two new faces together.", "The slab is bare and stoichiometric. A learned potential (PET-OMat) chose its cut and starting positions, from which r²SCAN relaxed it. A reconstruction may have been missed, and no other thickness was tried."], "values": {"surface_energy_J_per_m2": 1.31, "work_function_eV": 5.23, "tensile_surface_stress_averaged_over_directions_N_per_m": 1.2, "outer_atoms_move_out_from_slab_middle_A": {"P": 0.15}}, "structure": {"cell": {"a": 12.337, "b": 3.11, "c": 9.012, "beta": 123.94}, "sites": [["Tc", "4i", 0.1337, 0, 0.3548], ["Tc", "4i", 0.2498, 0, 0.1366], ["P", "4i", 0.0896, 0, 0.8228], ["P", "4i", 0.3895, 0, 0.4604], ["P", "4i", 0.402, 0, 0.8705]], "relaxed_in": "r²SCAN", "starting_structure": "a calculated one from the Materials Project", "slab": {"atoms": 30, "thickness_A": 15.4, "surface_cell": {"a": 3.11, "b": 9.01, "gamma": 90.0}}}, "ground_state": {"method": "r²SCAN", "program": "dft", "energy_above_hull_meV_per_atom": 0, "magnetic_order": "none"}, "run_times": {"this_property": ["The learned potential PET-OMat, first guess at the structure, which DFT may not use (10 atoms): 9 s on 4 vCPUs (AMD EPYC).", "The learned potential PET-OMat, screening and relaxations of candidate slabs, 3 runs (at most 112 atoms): from 35 s (1 face) to 5.3 min (15 faces) on 16 vCPUs (AMD EPYC), summing to 7.2 min.", "r²SCAN relaxation in a fixed cell, 4 runs (cell with vacuum): from 29 s (20 atoms, 72 k-points, 7 steps) to 2.6 min (60 atoms, 30 k-points, 8 steps) on 16 vCPUs (AMD EPYC), summing to 5.0 min.", "r²SCAN single point, 8 runs: from 23 s (10 atoms, 1,386 k-points) to 2.6 min (60 atoms, 63 k-points, cell with vacuum) on 16 vCPUs (AMD EPYC), summing to 6.4 min.", "Together these used 5.0 vCPU-hours.", "These runs were for 4 cuts of its faces together."]}}